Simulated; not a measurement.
{"formula": "Pd2In3", "space_group": "P-3m1", "property": "relaxed structure and ground state", "method": {"name": "PBE+D3", "program": "dft", "in_general": "The crystal is relaxed with density functional theory in a plane-wave PAW code, using PBE+D3, with spin. That is PBE, a GGA functional, with the D3(BJ) correction for dispersion forces. DFT starts from a learned potential's guess (PET-MAD or PET-OMat) where that lies near the starting structure, and from the starting structure too where the guess goes far. A few collinear magnetic orders are tried wherever a moment survives, and the relaxation keeps the starting symmetry unless such an order lowers it. All this is at 0 K, for perfectly ordered crystals, without zero-point energy, spin–orbit coupling or a Hubbard U."}, "structure": {"cell": {"a": 4.553, "c": 5.535}, "sites": [["Pd", "2d", "1/3", "2/3", 0.1494], ["In", "1a", 0, 0, 0], ["In", "2d", "1/3", "2/3", 0.6433]], "relaxed_in": "PBE+D3", "starting_structure": "a calculated one from the Materials Project", "before_relaxation": {"space_group": "P-3m1", "cell": {"a": 4.561, "c": 5.564}, "sites": [["Pd", "2d", "1/3", "2/3", 0.15], ["In", "1a", 0, 0, 0], ["In", "2d", "1/3", "2/3", 0.6449]]}}, "values": {"volume_Å3_per_atom": 19.87, "density_g_per_cm3": 9.31, "formation_energy_eV_per_atom": -0.46, "band_gap_eV": 0.0, "magnetic_order": "none"}, "notes_on_the_results": {"notes": ["Relaxed Pd₂In₃: space group P-3m1, 5 atoms in the primitive cell, 19.87 Å³ per atom, 9.31 g/cm³", "Neighbours: Pd has 8 In at 2.73 to 2.87 Å and 3 Pd at 3.11 Å. In1 has 6 Pd at 2.76 Å and 6 In at 3.29 Å. In2 has 5 Pd (1 at 2.73, 1 at 2.80 and 3 at 2.87 Å) and 6 In (3 at 3.07 and 3 at 3.29 Å).", "Formation energy: −0.460 eV per atom, from fcc Pd (space group Fm-3m) and fcc In (space group Fm-3m, not its usual form).", "Magnetism: no moments. No lower state came from starting with parallel spins.", "Band gap (PBE+D3): none, so it is a metal. The density of states at the Fermi level, averaged over about 0.1 eV, is 0.29 per eV per atom."]}, "run_times": {"this_calculation": ["PBE+D3 single point, 5 runs (5 atoms): from 4 s (100 k-points, spin-polarised) to 6 s (972 k-points) on 4 vCPUs (AMD EPYC), summing to 24 s.", "PBE+D3 relaxation, 2 runs (5 atoms, 5 steps): 8 s (448 k-points) and 9 s (972 k-points) on 4 vCPUs (AMD EPYC).", "PBE+D3 single point with band energies (5 atoms, 525 k-points, bands at 231 k-points): 9 s on 4 vCPUs (AMD EPYC).", "s-dftd3, D3 dispersion energies at several volumes (5 atoms): 1 s on 4 vCPUs (Intel Xeon).", "Together these used 3.4 vCPU-minutes."]}}